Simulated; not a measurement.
{"formula": "Sr3Nb2O8", "space_group": "R-3m", "property": "orbital make-up of the electronic states", "method": {"name": "r²SCAN, with Löwdin's projections of the states", "program": "our DFT code", "known_error": "In our tests on 61 crystals, our DFT code and VASP agreed within 0.05 eV on a centre and 1 point on a share nine times in ten, but another choice of orbitals often changes a share by 10 to 60% of itself, and typically moves a centre by 0.1 eV, or by 0.3 for an early metal's d and 0.7 for a metal's p."}, "notes": ["Our DFT code projects the states on free atoms' orbitals, made orthogonal by Löwdin's method, and our own script averages over energy, so counts and shares are approximate.", "A shell's centre is the mean energy of the middle 80% of its filled states, over all its element's atoms, and its marks are the means around their 10% and 90% points. Its count includes its share of the bonds, so a formally empty shell has one too.", "What a shell has below the lowest energy that is counted, as in the 2s bands of N, O and F, is left out, so its count can be short.", "Energies are from the valence-band top, and states are counted down to −12 eV. A shell may have gaps between its marks, so its centre is a mean and needn't be a level. Weight in a distant band can pull a mark far out, and the centre too.", "The shares of the highest filled and the lowest empty state are means over any states that are degenerate with them. Those within 0.3 eV can differ, since a flatter band nearby can outweigh that state.", "The empty d shell of Sr is projected on for the shares, and not for the counts.", "The d shell of Sr is wide enough to take in part of the neighbours' states, so its weight in the filled states can be too high.", "The remaining notes are on the crystal's structure and ground state.", "In a wide-gap oxide of Ti, V, Nb, Ta, Mo or W, the gap in r²SCAN is typically 0 to 15% below the measured edge of absorption, by our tests."], "caution": "Some of these results are doubtful; see the notes after them.", "structure": {"cell": {"a": 5.927, "c": 20.098}, "sites": [["Sr", "3a", 0, 0, 0], ["Sr", "6c", 0, 0, 0.1945], ["Nb", "6c", 0, 0, 0.404], ["O", "6c", 0, 0, 0.3131], ["O", "18h", 0.1629, 0.8371, 0.1008]], "relaxed_in": "r²SCAN", "starting_structure": "a calculated one from the Alexandria database"}, "values": {"filled_shells": {"Nb 4d": {"electrons_per_atom": 2.7, "centre_eV": -2.62, "lower_mark_eV": -3.2, "upper_mark_eV": -2.0}, "O 2p": {"electrons_per_atom": 5.0, "centre_eV": -1.43, "lower_mark_eV": -2.9, "upper_mark_eV": -0.3}}, "shares_within_0.3_eV_of_the_valence_band_top_percent": {"O 2p": 96, "Sr 4d": 1, "the rest": 2}, "shares_within_0.3_eV_of_the_conduction_band_bottom_percent": {"Sr 4d": 16, "O 2p": 3, "Nb 4d": 1, "the rest": 80}, "shares_of_the_highest_filled_state_percent": {"O 2p": 98, "the rest": 2}, "shares_of_the_lowest_empty_state_percent": {"Sr 4d": 15, "O 2p": 1, "the rest": 84}}, "ground_state": {"method": "r²SCAN", "program": "our DFT code", "energy_above_hull_meV_per_atom": 62, "magnetic_order": "none"}, "notes_on_the_results": {"notes": ["The rest of the states lies in shells that aren't named, such as most elements' outer s, or in no orbital, as between the atoms. At the conduction-band bottom it is so large that the named shells are a poor description. Most metals' empty p shells aren't projected on, so their neighbours' counts and shares take in part of that weight."]}, "run_times": {"this_property": ["Our DFT code, r²SCAN single point with density of states, 2 runs (13 atoms, 5×5×5 k-mesh, 11×11×11 k-mesh for the density of states): 10 to 14 s each on 16 vCPUs (AMD EPYC).", "Of these, the runs added for the analysis of the shells (methods run: r²SCAN) used 2.7 vCPU-minutes.", "Of these, the runs added for the analysis of the band edges (methods run: r²SCAN) used 3.7 vCPU-minutes.", "A calculation may also rest on runs that weren't added for it."]}}